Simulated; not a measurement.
{"series": "Wet etching by water, with 2 further water molecules: Si(OSiH₃)–OSiH₃, with OH or F on the centre", "what_changes": "the number of F groups on the centre", "about": "These values are gathered from the members' own records, and the series may have further members that aren't given here. A pair of members is compared in the methods that have both. The methods disagree on it if two put it in opposite orders, each by more than any stated margin, and it's otherwise too close to tell if one is within that margin. Signs are counted likewise. A percentage is null where the mean size is within the margin. Agreement between methods doesn't show that they're right.", "quantities": [{"quantity": "the free-energy barrier at 25 °C, in kJ/mol, as the largest rise from the separate reactants, their complex or an intermediate", "methods_and_checks": ["Each cluster is a free molecule, whose name gives the bond that breaks after a dash, or as atoms 1 and 2 of its SMILES, and one step's rate isn't a film's etch rate. The functionals' values are def2-TZVPD single points by PySCF 2.15.1, in SMD water unless another continuum is named, on B3LYP-D4's structures, which a learned potential proposed, and with B3LYP-D4's vibrations. Any CCSD(T) is Psi4 1.11's DLPNO, with MP2's correction to the basis limit and ωB97M-V's solvation. The separate reactants are the cluster alone, and the etchant with its waters, each at 1 mol/L but for water, which is pure. Every method's barrier is along the path whose top is the lowest found by ωB97M-V, though it may start from a minimum beside that path, and every method's highest free energy is on that same path, which needn't be the lowest by the other methods. These calculations missed their check against measurements. ωB97M-V's barriers are 13 kJ/mol (17%) off on average for molecules in water, and order 49 of 53 clearly different pairs rightly, but its differences are about as far off as the measured ones are large. Against films' etch rates it's 27 kJ/mol (30%) off for Si, Ge and their compounds, and 44 (54%) too low for metals' oxides. It orders only 24 of 35 clear pairs of films rightly, and wrongly makes nitride faster than silica in dilute HF, and Ge slower than Si in H₂O₂."], "members": [{"member": "Si(OSiH₃)(OH)₂–OSiH₃", "note": "Associative.", "ωB97M-V": 90.6, "PBE0-D3(BJ)": 86.5, "r²SCAN-D4": 75.2, "LC-ωPBE-D3(BJ)": 91.1, "CCSD(T)": 102.6, "ωB97M-V in C-PCM": 98.1}, {"member": "Si(OSiH₃)F₂–OSiH₃", "note": "Associative.", "ωB97M-V": 59.1, "PBE0-D3(BJ)": 58.1, "r²SCAN-D4": 48.8, "LC-ωPBE-D3(BJ)": 59.2, "CCSD(T)": 71.7, "ωB97M-V in C-PCM": 63.9}], "agreement": {"margin": 4.0, "all methods": {"on_each_member's_sign": {"agree": 2, "disagree": 0}, "on_each_pair's_order": {"agree": 1, "disagree": 0}}, "PBE0-D3(BJ) against ωB97M-V": {"on_each_member's_sign": {"agree": 2, "disagree": 0}, "on_each_pair's_order": {"agree": 1, "disagree": 0}, "mean_difference": -2.55, "mean_absolute_difference_as_percent_of_the_mean_size": 3.4, "mean_absolute_difference_in_changes_between_members_as_percent_of_their_mean_size": 9.8}, "r²SCAN-D4 against ωB97M-V": {"on_each_member's_sign": {"agree": 2, "disagree": 0}, "on_each_pair's_order": {"agree": 1, "disagree": 0}, "mean_difference": -12.8, "mean_absolute_difference_as_percent_of_the_mean_size": 17.2, "mean_absolute_difference_in_changes_between_members_as_percent_of_their_mean_size": 16.2}, "LC-ωPBE-D3(BJ) against ωB97M-V": {"on_each_member's_sign": {"agree": 2, "disagree": 0}, "on_each_pair's_order": {"agree": 1, "disagree": 0}, "mean_difference": 0.3, "mean_absolute_difference_as_percent_of_the_mean_size": 0.4, "mean_absolute_difference_in_changes_between_members_as_percent_of_their_mean_size": 1.3}, "CCSD(T) against ωB97M-V": {"on_each_member's_sign": {"agree": 2, "disagree": 0}, "on_each_pair's_order": {"agree": 1, "disagree": 0}, "mean_difference": 12.3, "mean_absolute_difference_as_percent_of_the_mean_size": 16.4, "mean_absolute_difference_in_changes_between_members_as_percent_of_their_mean_size": 1.9}, "ωB97M-V in C-PCM against ωB97M-V": {"on_each_member's_sign": {"agree": 2, "disagree": 0}, "on_each_pair's_order": {"agree": 1, "disagree": 0}, "mean_difference": 6.15, "mean_absolute_difference_as_percent_of_the_mean_size": 8.2, "mean_absolute_difference_in_changes_between_members_as_percent_of_their_mean_size": 8.6}}}, {"quantity": "the path's highest free energy above the separate reactants at 25 °C, in kJ/mol", "methods_and_checks": ["Each cluster is a free molecule, whose name gives the bond that breaks after a dash, or as atoms 1 and 2 of its SMILES, and one step's rate isn't a film's etch rate. The functionals' values are def2-TZVPD single points by PySCF 2.15.1, in SMD water unless another continuum is named, on B3LYP-D4's structures, which a learned potential proposed, and with B3LYP-D4's vibrations. Any CCSD(T) is Psi4 1.11's DLPNO, with MP2's correction to the basis limit and ωB97M-V's solvation. The separate reactants are the cluster alone, and the etchant with its waters, each at 1 mol/L but for water, which is pure. Every method's barrier is along the path whose top is the lowest found by ωB97M-V, though it may start from a minimum beside that path, and every method's highest free energy is on that same path, which needn't be the lowest by the other methods. These calculations missed their check against measurements. ωB97M-V's barriers are 13 kJ/mol (17%) off on average for molecules in water, and order 49 of 53 clearly different pairs rightly, but its differences are about as far off as the measured ones are large. Against films' etch rates it's 27 kJ/mol (30%) off for Si, Ge and their compounds, and 44 (54%) too low for metals' oxides. It orders only 24 of 35 clear pairs of films rightly, and wrongly makes nitride faster than silica in dilute HF, and Ge slower than Si in H₂O₂."], "members": [{"member": "Si(OSiH₃)(OH)₂–OSiH₃", "ωB97M-V": 90.6, "PBE0-D3(BJ)": 86.5, "r²SCAN-D4": 75.2, "LC-ωPBE-D3(BJ)": 91.1, "CCSD(T)": 102.6, "ωB97M-V in C-PCM": 98.1}, {"member": "Si(OSiH₃)F₂–OSiH₃", "ωB97M-V": 59.1, "PBE0-D3(BJ)": 58.1, "r²SCAN-D4": 48.8, "LC-ωPBE-D3(BJ)": 59.2, "CCSD(T)": 71.7, "ωB97M-V in C-PCM": 63.9}], "agreement": {"margin": 4.0, "all methods": {"on_each_member's_sign": {"agree": 2, "disagree": 0}, "on_each_pair's_order": {"agree": 1, "disagree": 0}}, "PBE0-D3(BJ) against ωB97M-V": {"on_each_member's_sign": {"agree": 2, "disagree": 0}, "on_each_pair's_order": {"agree": 1, "disagree": 0}, "mean_difference": -2.55, "mean_absolute_difference_as_percent_of_the_mean_size": 3.4, "mean_absolute_difference_in_changes_between_members_as_percent_of_their_mean_size": 9.8}, "r²SCAN-D4 against ωB97M-V": {"on_each_member's_sign": {"agree": 2, "disagree": 0}, "on_each_pair's_order": {"agree": 1, "disagree": 0}, "mean_difference": -12.8, "mean_absolute_difference_as_percent_of_the_mean_size": 17.2, "mean_absolute_difference_in_changes_between_members_as_percent_of_their_mean_size": 16.2}, "LC-ωPBE-D3(BJ) against ωB97M-V": {"on_each_member's_sign": {"agree": 2, "disagree": 0}, "on_each_pair's_order": {"agree": 1, "disagree": 0}, "mean_difference": 0.3, "mean_absolute_difference_as_percent_of_the_mean_size": 0.4, "mean_absolute_difference_in_changes_between_members_as_percent_of_their_mean_size": 1.3}, "CCSD(T) against ωB97M-V": {"on_each_member's_sign": {"agree": 2, "disagree": 0}, "on_each_pair's_order": {"agree": 1, "disagree": 0}, "mean_difference": 12.3, "mean_absolute_difference_as_percent_of_the_mean_size": 16.4, "mean_absolute_difference_in_changes_between_members_as_percent_of_their_mean_size": 1.9}, "ωB97M-V in C-PCM against ωB97M-V": {"on_each_member's_sign": {"agree": 2, "disagree": 0}, "on_each_pair's_order": {"agree": 1, "disagree": 0}, "mean_difference": 6.15, "mean_absolute_difference_as_percent_of_the_mean_size": 8.2, "mean_absolute_difference_in_changes_between_members_as_percent_of_their_mean_size": 8.6}}}, {"quantity": "the free energy of the whole reaction with the neutral reagent, between separate molecules with no explicit water at 25 °C, in kJ/mol", "methods_and_checks": ["Each cluster is a free molecule, whose name gives the bond that breaks after a dash, or as atoms 1 and 2 of its SMILES, and one step's rate isn't a film's etch rate. The functionals' values are def2-TZVPD single points by PySCF 2.15.1, in SMD water unless another continuum is named, on B3LYP-D4's structures, which a learned potential proposed, and with B3LYP-D4's vibrations. Any CCSD(T) is Psi4 1.11's DLPNO, with MP2's correction to the basis limit and ωB97M-V's solvation. The separate reactants are the cluster alone, and the etchant with its waters, each at 1 mol/L but for water, which is pure.", "Against eight measured equilibria, ωB97M-V's net reactions are 28 kJ/mol (109%) too favourable for the four in which HF replaces a borate's OH, and 6 (47%) off on average for the rest."], "members": [{"member": "Si(OSiH₃)(OH)₂–OSiH₃", "ωB97M-V": 6.2, "PBE0-D3(BJ)": 7.0, "r²SCAN-D4": 5.2, "LC-ωPBE-D3(BJ)": 8.9, "CCSD(T)": 8.4, "ωB97M-V in C-PCM": 6.6}, {"member": "Si(OSiH₃)F₂–OSiH₃", "ωB97M-V": 6.5, "PBE0-D3(BJ)": 7.6, "r²SCAN-D4": 5.5, "LC-ωPBE-D3(BJ)": 9.4, "CCSD(T)": 9.1, "ωB97M-V in C-PCM": 7.0}], "agreement": {"margin": 4.0, "all methods": {"on_each_member's_sign": {"agree": 2, "disagree": 0}, "on_each_pair's_order": {"agree": 0, "disagree": 0, "too_close_to_tell": 1}}, "PBE0-D3(BJ) against ωB97M-V": {"on_each_member's_sign": {"agree": 2, "disagree": 0}, "on_each_pair's_order": {"agree": 0, "disagree": 0, "too_close_to_tell": 1}, "mean_difference": 0.95, "mean_absolute_difference_as_percent_of_the_mean_size": 15.0, "mean_absolute_difference_in_changes_between_members_as_percent_of_their_mean_size": null}, "r²SCAN-D4 against ωB97M-V": {"on_each_member's_sign": {"agree": 2, "disagree": 0}, "on_each_pair's_order": {"agree": 0, "disagree": 0, "too_close_to_tell": 1}, "mean_difference": -1.0, "mean_absolute_difference_as_percent_of_the_mean_size": 15.7, "mean_absolute_difference_in_changes_between_members_as_percent_of_their_mean_size": null}, "LC-ωPBE-D3(BJ) against ωB97M-V": {"on_each_member's_sign": {"agree": 2, "disagree": 0}, "on_each_pair's_order": {"agree": 0, "disagree": 0, "too_close_to_tell": 1}, "mean_difference": 2.8, "mean_absolute_difference_as_percent_of_the_mean_size": 44.1, "mean_absolute_difference_in_changes_between_members_as_percent_of_their_mean_size": null}, "CCSD(T) against ωB97M-V": {"on_each_member's_sign": {"agree": 2, "disagree": 0}, "on_each_pair's_order": {"agree": 0, "disagree": 0, "too_close_to_tell": 1}, "mean_difference": 2.4, "mean_absolute_difference_as_percent_of_the_mean_size": 37.8, "mean_absolute_difference_in_changes_between_members_as_percent_of_their_mean_size": null}, "ωB97M-V in C-PCM against ωB97M-V": {"on_each_member's_sign": {"agree": 2, "disagree": 0}, "on_each_pair's_order": {"agree": 0, "disagree": 0, "too_close_to_tell": 1}, "mean_difference": 0.45, "mean_absolute_difference_as_percent_of_the_mean_size": 7.1, "mean_absolute_difference_in_changes_between_members_as_percent_of_their_mean_size": null}}}]}